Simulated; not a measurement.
{"formula": "NaAgVBr6", "space_group": "C2", "property": "band gap", "method": {"name": "HSE06, without phonons or spin–orbit coupling", "program": "dft", "known_error": "In our tests on 44 magnetic insulators of 3d metals, HSE06 missed the measured gap, mostly an edge of absorption, by 0.7 eV on average, and was usually too wide."}, "notes": ["The least direct gap is taken within one spin.", "HSE06's band edges were sought on its k-mesh, at points where the ground state's bands lie at or near their edges, and where its own levels pointed to a narrower gap. So a place that symmetry doesn't fix is usually taken from those bands, and is only rough.", "HSE06 can hold up moments and open a false gap in a compound that is really a metal, as many with one d electron or a mixed valence are.", "Coordinates of k are in the reciprocal axes of the conventional cell.", "The remaining notes are on the crystal's structure and ground state.", "r²SCAN+U+rVV10 can choose the wrong magnetic order, or give one to a crystal that really has none.", "With a U, an order of the d orbitals can distort a crystal far more than it really does."], "caution": "The crystal's structure or ground state is in some doubt; see the notes after the results.", "structure": {"cell": {"a": 7.034, "b": 11.321, "c": 6.301, "beta": 93.75}, "sites": [["Na", "2a", 0, 0, 0], ["Ag", "2b", 0, 0.676, 0.5], ["V", "2b", 0, 0.3313, 0.5], ["Br", "4c", 0.1375, 0.5013, 0.7403], ["Br", "4c", 0.1564, 0.1896, 0.7494], ["Br", "4c", 0.1987, 0.8359, 0.7176]], "relaxed_in": "r²SCAN+U+rVV10 (U = 1 eV on V)", "starting_structure": "a calculated one from the Alexandria database"}, "values": {"band_gap_eV": 0.82, "gap_type": "indirect", "valence_top_at": "zone-boundary point k = (0, 0, 0.5)", "conduction_bottom_at": "zone-boundary point k = (0, 1, 0.5)", "least_direct_gap_eV": 1.03, "least_direct_gap_at": "near k = (0, 0.73, 0.5)", "sizes_of_the_largest_moments_within_atomic_spheres_μB": {"V": 1.81, "Ag": 0.32, "Br": 0.14}}, "ground_state": {"method": "r²SCAN+U+rVV10", "program": "dft", "energy_above_hull_meV_per_atom": 44, "band_gap_eV": 0.17, "magnetic_order": "ferrimagnetic"}, "notes_on_the_results": {"notes": ["Both edges belong to the majority spin.", "The remaining notes are on the crystal's structure and ground state.", "The crystal's relaxation began in space group P312 with 9 atoms in the primitive cell, and didn't keep that symmetry."]}, "run_times": {"this_property": ["HSE06 single point with band energies, 4 runs (9 atoms, 36 k-points, spin-polarised): from 52 s to 2.9 min (both of those: bands at 10 k-points) on 16 vCPUs (Intel Xeon), summing to 7.2 min.", "PBEsol+U single point, 2 runs (9 atoms, 12 k-points, spin-polarised): 9 to 20 s each on 4 vCPUs (Intel Xeon).", "PBEsol+U search for the lowest filling of the orbitals (9 atoms, 12 k-points, spin-polarised, light settings): 31 s on 4 vCPUs (Intel Xeon).", "Together these used 2.0 vCPU-hours."]}}